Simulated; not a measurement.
{"formula": "RbCrF4", "space_group": "C2/c", "property": "refractive index and optical absorption", "method": {"name": "r²SCAN+U by independent particles, moved to HSE06's gap, without excitons, local fields, phonons or spin–orbit coupling", "program": "dft", "known_error": "We have no test on magnets, and in our tests on 54 other crystals with direct gaps over 1.2 eV, it missed the refractive index measured below the gap by 3% on average."}, "notes": ["In a magnet one shift for all transitions is crude, and those within an ion's own shell, which colour many such crystals, are missing.", "The onsets share the error of HSE06's gap. In our tests on 44 magnetic insulators of 3d metals, HSE06 missed the measured gap, mostly an edge of absorption, by 0.7 eV on average, and was usually too wide.", "The remaining notes are on the crystal's structure and ground state.", "In our tests on five chlorides and bromides, the gap in r²SCAN with a U was up to 1.5 eV too narrow. We have tested no fluoride, whose gap may be several eV too narrow.", "r²SCAN+U can choose the wrong magnetic order, or give one to a crystal that really has none."], "caution": "Some of these results are doubtful; see the notes after them.", "structure": {"cell": {"a": 13.809, "b": 5.251, "c": 5.249, "beta": 111.23}, "sites": [["Rb", "4e", 0, 0.2388, 0.25], ["Cr", "4c", 0.25, 0.25, 0], ["F", "8f", 0.105, 0.2881, 0.849], ["F", "8f", 0.2331, 0.0659, 0.2995]], "relaxed_in": "r²SCAN+U (U = 1 eV on Cr)", "starting_structure": "a calculated one from the Alexandria database"}, "values": {"refractive_index_at_long_wavelengths": 1.51, "electronic_permittivity": 2.29, "refractive_index_at_589_nm": 1.52, "refractive_index_at_589_nm_by_polarisation": {"at 3° from c": 1.51, "along b": 1.51, "nearly perpendicular to the bc plane": 1.55}, "birefringence_at_long_wavelengths": 0.034, "birefringence_at_589_nm": 0.036, "abbe_number": 70, "onset_of_direct_absorption_at_1_per_μm_eV": 5.84, "onset_above_band_gap_eV": 0.82, "onset_of_direct_absorption_at_10_per_μm_eV": 6.87, "direct_absorption_at_589_nm_per_μm": 0, "efficiency_of_an_ideal_solar_cell_0.5_μm_thick_by_direct_absorption_percent": 0.0}, "ground_state": {"method": "r²SCAN+U", "program": "dft", "energy_above_hull_meV_per_atom": 1, "magnetic_order": "antiferromagnetic"}, "notes_on_the_results": {"notes": ["Every transition is moved up by 1.79 eV, which makes the least direct gap 5.03 eV, as in HSE06. That is also its band gap, to within 0.02 eV.", "The transition across r²SCAN+U's least direct gap, at Γ, is forbidden or nearly so: its Kane energy 2|p|²/m is under 0.01 eV. No transition at that point up to 3.0 eV higher has a mean Kane energy of 1 eV.", "Direct absorption that is under 1 per μm, but can still matter in a thick piece, begins at the least direct gap of 5.03 eV.", "Some polarisation reaches 1 per μm at 5.83 eV, but from 6.11 to 6.64 eV none does, and only at 6.88 eV do they all. The first polarisation lies along b and the last perpendicular to the bc plane, 90° apart. In between, the strongest absorption falls back to 0.08 per μm, at 6.80 eV.", "Up to 12 eV, the mean ε₂, smoothed by 0.1 eV, has peaks of 0.43 at 7.0 eV, 1.2 at 8.4 eV, 2.5 at 9.2 eV and 2.9 at 10.2 eV.", "A weaker band lies below the main absorption, and the onset at 1 per μm may be either's."]}, "run_times": {"this_property": ["HSE06 single point with band energies (12 atoms, 32 k-points, bands at 3 k-points, spin-polarised): 20 s on 16 vCPUs (Intel Xeon).", "r²SCAN+U single point with independent-particle optics (12 atoms, 200 k-points, 100-point k-mesh for the optics, 99 bands, k·p interpolation between the k-points, spin-polarised): 53 s on 16 vCPUs (Intel Xeon).", "r²SCAN+U single point with independent-particle optics (12 atoms, 200 k-points, 1 k-point for the optics, 30 empty bands, spin-polarised): 46 s on 16 vCPUs (Intel Xeon).", "Together these used 32 vCPU-minutes."]}}